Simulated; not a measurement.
{"formula": "PbTiO3", "space_group": "P2/c", "property": "orbital make-up of the electronic states", "method": {"name": "r²SCAN, with Löwdin's projections of the states", "program": "our DFT code", "known_error": "In our tests on 61 crystals, our DFT code and VASP agreed within 0.05 eV on a centre and 1 point on a share nine times in ten, but another choice of orbitals often changes a share by 10 to 60% of itself, and typically moves a centre by 0.1 eV, or by 0.3 for an early metal's d and 0.7 for a metal's p."}, "notes": ["Our DFT code projects the states on free atoms' orbitals, made orthogonal by Löwdin's method, and our own script averages over energy, so counts and shares are approximate.", "A shell's centre is the mean energy of the middle 80% of its filled states, over all its element's atoms, and its marks are the means around their 10% and 90% points. Its count includes its share of the bonds, so a formally empty shell has one too.", "What a shell has below the lowest energy that is counted, as in the 2s bands of N, O and F, is left out, so its count can be short.", "Energies are from the valence-band top, and states are counted down to −12 eV, or −17 for Pb 6s. A shell may have gaps between its marks, so its centre is a mean and needn't be a level. Weight in a distant band can pull a mark far out, and the centre too.", "The shares of the highest filled and the lowest empty state are means over any states that are degenerate with them. Those within 0.3 eV can differ, since a flatter band nearby can outweigh that state.", "The rest of the states lies in shells that aren't named, such as most elements' outer s, or in no orbital, as between the atoms. Most metals' empty p shells aren't projected on, so their neighbours' counts and shares take in part of that weight.", "These states are calculated without spin–orbit coupling, which would split Pb 6p.", "The remaining notes are on the crystal's structure and ground state.", "In a wide-gap oxide of Ti, V, Nb, Ta, Mo or W, the gap in r²SCAN is typically 0 to 15% below the measured edge of absorption, by our tests.", "With spin–orbit coupling a gap in r²SCAN is usually too narrow, so it needn't be nearer the real one than the gap without."], "caution": "The crystal's structure or ground state is in some doubt; see the notes after the results.", "structure": {"cell": {"a": 5.68, "b": 5.169, "c": 6.022, "beta": 105.38}, "sites": [["Pb", "2e", 0, 0.2089, 0.25], ["Ti", "2f", 0.5, 0.706, 0.25], ["O", "2b", 0.5, 0.5, 0], ["O", "4g", 0.2293, 0.1032, 0.6521]], "relaxed_in": "r²SCAN", "starting_structure": "a calculated one from the Alexandria database"}, "values": {"filled_shells": {"Pb 6s": {"electrons_per_atom": 1.8, "centre_eV": -5.44, "lower_mark_eV": -7.2, "upper_mark_eV": -0.8}, "Pb 6p": {"electrons_per_atom": 1.0, "centre_eV": -2.88, "lower_mark_eV": -4.0, "upper_mark_eV": -0.9}, "Ti 3d": {"electrons_per_atom": 2.1, "centre_eV": -3.25, "lower_mark_eV": -4.3, "upper_mark_eV": -1.7}, "O 2p": {"electrons_per_atom": 4.9, "centre_eV": -2.58, "lower_mark_eV": -4.4, "upper_mark_eV": -1.2}}, "shares_within_0.3_eV_of_the_valence_band_top_percent": {"O 2p": 66, "Pb 6s": 20, "Pb 6p": 10, "Ti 3d": 2, "the rest": 2}, "shares_within_0.3_eV_of_the_conduction_band_bottom_percent": {"Ti 3d": 83, "O 2p": 6, "Pb 6p": 6, "the rest": 5}, "shares_of_the_highest_filled_state_percent": {"O 2p": 70, "Pb 6s": 19, "Pb 6p": 9, "the rest": 2}, "shares_of_the_lowest_empty_state_percent": {"Ti 3d": 60, "Pb 6p": 26, "O 2p": 2, "the rest": 13}}, "ground_state": {"method": "r²SCAN", "program": "our DFT code", "energy_above_hull_meV_per_atom": 52, "magnetic_order": "none"}, "notes_on_the_results": {"notes": ["The remaining notes are on the crystal's structure and ground state.", "The crystal's relaxation began in space group C2/c with 20 atoms in the primitive cell, and ended within 0.03 Å of the higher symmetry of space group P2/c.", "The crystal lies 52 meV per atom above another structure of this formula, a measured one (COD 2107521) in space group P4mm."]}, "run_times": {"this_property": ["Our DFT code, r²SCAN single point with density of states (10 atoms, 5×5×5 k-mesh, 1,100-point k-mesh for the density of states): 16 s on 16 vCPUs (AMD EPYC)."]}}